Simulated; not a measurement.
{"formula": "MgCu4Ge", "space_group": "F-43m", "property": "electric field gradients and quadrupole couplings", "method": {"name": "r²SCAN", "program": "dft", "known_error": "In our tests on 74 crystals, 83 quadrupole couplings of various elements lay typically 10% from the measured ones, and within 25% four times in five, though small ones can be far off."}, "notes": ["The gradients are for atoms at rest. Vzz is the tensor's principal value of largest size. A coupling is the size of eQVzz/h, for the isotope's tabulated quadrupole moment Q (Stone, IAEA, INDC(NDS)-0833, 2021)."], "structure": {"cell": {"a": 6.864}, "sites": [["Mg", "4a", 0, 0, 0], ["Cu", "16e", 0.6253, 0.6253, 0.6253], ["Ge", "4c", 0.25, 0.25, 0.25]], "relaxed_in": "r²SCAN", "starting_structure": "a calculated one from the Alexandria database"}, "values": {"sites": {"Mg": {"Vzz_1e21_V_per_m2": 0.0}, "Cu": {"Vzz_1e21_V_per_m2": -6.82, "asymmetry": 0.0, "Vzz_axis": "along ⟨111⟩", "isotope": "63Cu", "quadrupole_coupling_size_MHz": 36.3, "highest_NQR_line_MHz": 18.1}, "Ge": {"Vzz_1e21_V_per_m2": 0.0}}}, "ground_state": {"method": "r²SCAN", "program": "dft", "energy_above_hull_meV_per_atom": 73, "magnetic_order": "none"}, "notes_on_the_results": {"notes": ["Among the atoms of Cu, Vzz lies along 4 different directions.", "By Löwdin's projections, Cu's d orbitals hold 9.80 electrons, and dxy + dx²−y² − (dxz + dyz)/2 − dz² is +0.01, with z along the axis of Vzz. These counts move charge from anions to cations, so they compare only between sites with like neighbours, and to about 0.03 electron. A positive imbalance makes Vzz more positive, but uneven p orbitals, which aren't counted, often outweigh it."]}, "run_times": {"this_property": ["r²SCAN single point with electric field gradients, 2 runs (6 atoms): 16 s (13×13×13 k-mesh) and 25 s (17×17×17 k-mesh) on 4 vCPUs (AMD EPYC).", "r²SCAN single point (6 atoms, 10×10×10 k-mesh): 11 s on 4 vCPUs (AMD EPYC).", "Together these used 3.5 vCPU-minutes."]}}